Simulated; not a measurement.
{"formula": "Ba2LaBiO6", "space_group": "C2/m", "property": "infrared spectrum", "method": {"name": "r²SCAN, from the harmonic vibrations at Γ and the Born charges", "program": "dft", "known_error": "In our tests of r²SCAN on 200 measured infrared and Raman lines of 41 crystals, half of the frequencies were within 1.6% and nine in ten within 7%, soft ones worst, but no intensity was compared with a measurement."}, "notes": ["By symmetry, the optical modes are 7Ag + 5Bg, seen in Raman spectra alone; and 6Au + 9Bu, seen in infrared spectra alone.", "The lines are at their harmonic, transverse frequencies. Stability away from Γ wasn't calculated. Only some are described one by one, mostly the strongest. Intensities are areas, averaged over directions and for a mole of the formula as it's written. A relative one has the largest as 100, and is null where symmetry forbids the line. Brackets give the direction of the field that is absorbed. Only the main shares of the kinetic energy are given. A line with no motion named may still stretch bonds.", "The values leave out spin–orbit coupling.", "The remaining notes are on the crystal's structure and ground state.", "The gap in r²SCAN is typically 20 to 30% too narrow, by our tests."], "caution": "Some of these results are doubtful; see the notes after them.", "structure": {"cell": {"a": 10.717, "b": 6.204, "c": 6.27, "beta": 125.12}, "sites": [["Ba", "4i", 0.2475, 0, 0.7392], ["La", "2a", 0, 0, 0], ["Bi", "2d", 0, 0.5, 0.5], ["O", "4i", 0.2659, 0, 0.189], ["O", "8j", 0.0427, 0.2614, 0.3097]], "relaxed_in": "r²SCAN", "starting_structure": "a calculated one from the Materials Project"}, "values": {"infrared_active_lines": 15, "strongest_line_cm-1": 504, "its_intensity_km_per_mol": 1229, "total_intensity_km_per_mol": 8511, "highest_polar_longitudinal_frequency_cm-1": 618, "lines": [{"frequency_cm-1": 55, "symmetry": "Bg", "relative_intensity": null, "raman_active": true, "kinetic_energy": "O 79%, Ba 21%"}, {"frequency_cm-1": 161, "symmetry": "Bu (⊥ b)", "relative_intensity": 38, "raman_active": false, "kinetic_energy": "La 68%, O 21%"}, {"frequency_cm-1": 174, "symmetry": "Bu (⊥ b)", "relative_intensity": 40, "raman_active": false, "kinetic_energy": "La 67%, O 17%"}, {"frequency_cm-1": 244, "symmetry": "Au (∥ b)", "relative_intensity": 56, "raman_active": false, "kinetic_energy": "O 55%, Bi 40%"}, {"frequency_cm-1": 252, "symmetry": "Bu (⊥ b)", "relative_intensity": 78, "raman_active": false, "kinetic_energy": "O 60%, Bi 35%"}, {"frequency_cm-1": 271, "symmetry": "Bu (⊥ b)", "relative_intensity": 69, "raman_active": false, "kinetic_energy": "O 78%, Bi 18%"}, {"frequency_cm-1": 497, "symmetry": "Bu (⊥ b)", "relative_intensity": 92, "raman_active": false, "kinetic_energy": "O 96%", "motion": "stretches Bi–O"}, {"frequency_cm-1": 504, "symmetry": "Au (∥ b)", "relative_intensity": 100, "raman_active": false, "kinetic_energy": "O 96%", "motion": "stretches Bi–O"}, {"frequency_cm-1": 516, "symmetry": "Bu (⊥ b)", "relative_intensity": 89, "raman_active": false, "kinetic_energy": "O 96%", "motion": "stretches Bi–O"}, {"frequency_cm-1": 647, "symmetry": "Ag", "relative_intensity": null, "raman_active": true, "kinetic_energy": "O 100%", "motion": "stretches Bi–O"}], "all_absorbing_lines_cm-1": [83, 101, 114, 161, 163, 174, 180, 204, 244, 247, 252, 271, 497, 504, 516], "their_relative_intensities": [28, 19, 14, 38, 23, 40, 7, 13, 56, 25, 78, 69, 92, 100, 89]}, "ground_state": {"method": "r²SCAN", "program": "dft", "energy_above_hull_meV_per_atom": 0, "magnetic_order": "none"}, "notes_on_the_results": {"notes": ["The second strongest line, at 497 cm⁻¹, is 92% as strong as the strongest, so a small error could make them change places.", "The Born charges, as means over directions and each element's atoms, are 2.67 for Ba, 4.59 for La, 4.98 for Bi and −2.48 for O."]}, "run_times": {"this_property": ["r²SCAN DFPT Γ-point phonons, permittivity and Born charges with their ground state (10 atoms, 96 k-points, 256-point k-mesh for the field's response in a reduced basis): 7.6 min on 16 vCPUs (Intel Xeon)."]}}